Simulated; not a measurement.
{"what": "the Hf 4f and O 1s XPS lines at a defect", "defect": "a vacancy of O", "place": "4.1 Å from the electrode's outer plane at interface 1, in the monoclinic HfO₂", "stack": "monoclinic HfO₂(010) between Pt(111) electrodes", "model": "The clean cell has 248 atoms and an area of 107 Å², with sides of 11.0 and 10.2 Å. It repeats the electrode and the oxide with no vacuum, so it's a shorted capacitor with two interfaces, whose outer planes of metal are 21.2 Å apart. The electrode is 5 atomic planes of fcc Pt(111). It's strained by +2.0% and −2.7% in the plane, to fit the oxide, which has r²SCAN's lattice. The oxide has its exact formula, with no further oxygen for the electrode. From interface 1 to 2, its planes of 8 cations have 8, 16, 16, 16, 16, 16, 16 and 8 O atoms before, between and after them. The learned potential PET-MAD annealed its faces from 2200 K, with springs that kept the electrode whole and the layers from mixing. r²SCAN took the lowest of 3 such stacks, tried 28 local disturbances on it (none of the last round lowered it by over 0.06 eV), and relaxed its atoms and period. It is one model, and a real interface has many structures.", "method": "XPS binding energies by ΔSCF in VASP 6.6.1, with plane waves to 420 eV and PAW potentials, in the meta-GGA r²SCAN, the meta-GGA LAK and the GGA PBEsol, each self-consistent. A binding energy is the total energy with one core electron taken from one atom, less the ground state's, with the atoms held. The valence electrons relax about the hole. The hole is spherical and has no spin, and the other core electrons are frozen, so there are no multiplets, spin–orbit splittings, satellites or widths. The structures were relaxed beforehand in our DFT code's r²SCAN. The runs have the one k-point (¼, ¼, 0), 0.2 eV of Gaussian smearing and no spin. The electron goes to the Fermi level, so the cell stays neutral. The hole's periodic images are removed by this study's own model of a Gaussian charge between grounded plates, with the oxide's calculated optical permittivity. The metal's electrons screen the hole, partly on its own atom, whose gain is counted in the bands within about 1 eV of the Fermi level. Holes are made only in the metal and within about 5.5 Å of it, since in so small a cell a further one and its images can pull the oxide's conduction band down to the Fermi level. The defect has the lowest form that a search found near its site, from starts that were built by rule or proposed by learned potentials. It's named as it was built, and its bonds show what it became. Only a few of the added and near atoms have a hole. Most near ones were picked for a bond to an added atom or for the largest change of their potential in our DFT code, so they aren't typical. The Fermi level sets its charge. Its own images are removed by that model too, with the static permittivity and a charge that is fitted to the far atoms' levels. The PAW files are Hf_sv_GW, O and Pt_sv_GW. Where mixing didn't settle, a run went on by direct minimisation, and any error from FEXCP is that first try's.", "known_errors": "Against measurements, this study's HSE06 values (r²SCAN's at metals) were off on average by 0.32 eV (28.4%) in 55 shifts of atoms at interfaces or defects (with the right sign in 50 of the 51 of 0.3 eV or more), 0.33 eV (12.1%) in 16 shifts between layers (with the right sign in 16 of the 16 of 0.3 eV or more) and 0.42 eV (42% of a typical shift of 1 eV) in 38 lines counted from another element's or from a metal's Fermi level. Our marks are 25% with nine right signs in ten for each of the first two groups, and 0.5 eV for the third. By those, the first misses. Without GeO₂'s values, whose miss led us to change Ge's PAW file, the first group was 0.29 eV (26.6%) off, and the first misses. 49 more measured values have no calculated one. A measured peak's assignment to a bonding is itself often inferred, and some were measured on another shell, as Ga's and Ge's 3d. Of the shifts in the first two groups, O's 12 were 0.50 eV (32.1%) off. As a test of the frozen core, HSE06's shifts between gas molecules were set against all-electron ΔSCF in PySCF: Hf 4f was, on average over 3 shifts, 0.29 eV (21%) too large; O 1s was, on average over 15 shifts, 0.02 eV (1%) off. The oxide's binding energies include this model's interface dipole, and are probably too high: against 18 measurements, such stacks' barriers for electrons in our DFT code's HSE06 were 0.8 eV off on average (25%) with oxidised interfaces and 1.3 eV (42%) with stoichiometric ones, mostly too low. In r²SCAN, in two stacks on Ru, a 4 × 4 mesh of k-points lowered the metal's line by 0.12 to 0.13 eV, which can be most of a metal atom's shift, and six of the oxide's by up to 0.06 eV (6% of a shift of 1 eV). In four stacks, twice the area moved eight of the oxide's lines by −0.07 to +0.12 eV. It raised most those whose hole draws part of an electron into the oxide, as happens where the barrier is low. ", "notes": ["With the defect, the defect has rebonded, and left the site at which it was built; O87 lies 2.0 Å from its own site in the clean stack; O87 has moved onto the site of O99."], "conventions": "A shift is positive where the binding energy is higher, and counts from a layer's mean line in the clean stack: Hf 4f and O 1s from that of the monoclinic HfO₂(010). A mean line is that of the layer's regular inner atoms, with their mean initial state and the mean screening of up to three of them. In the oxide they are those 3 to 5.5 Å from the metal, which screens them more than it would a thick film, and so unevenly that this zero is uncertain by a few tenths of an eV. A shift's initial-state part is that of the core's Kohn–Sham level in the ground state, and its final-state part is the rest, which comes from how the hole is screened. Each binding energy is calculated as a difference from the same line in a gas, and put on an absolute scale by the measured O 1s at 539.9 eV in H₂O (as given in Huang, J. Chem. Theory Comput., 20, 7990, 2024). A shift uses no measured value. Bader charges are our DFT code's, in r²SCAN, without the hole. Atoms keep their numbers in the clean stack. A depth counts from the plane that divides two layers, which an interface's own atoms can lie on either side of. Added atoms follow the last. A change is an atom's binding energy with the defect, less its own in the clean stack. Places in Å count from the defect's centre, with z across the layers.", "mean_lines_of_the_clean_stack": [{"line": "Hf 4f", "layer": "monoclinic HfO₂(010)", "inner_atoms": 11, "of_which_a_hole_counts_in_the_mean": 3, "shift_eV": "the zero", "Hf 4f binding energy from the Fermi level, less that of gaseous HfF₄ from the vacuum, eV": {"r²SCAN": -8.87, "LAK": -8.72, "PBEsol": -8.86}, "standard_deviation_of_their_initial_state_shifts_in_PBEsol_eV": 0.28, "part of the line that is screening by the other layers, in the continuum model, eV": -0.22}, {"line": "O 1s", "layer": "monoclinic HfO₂(010)", "inner_atoms": 32, "of_which_a_hole_counts_in_the_mean": 3, "shift_eV": "the zero", "O 1s binding energy from the Fermi level, eV": {"r²SCAN": 530.21, "LAK": 530.18, "PBEsol": 530.38}, "standard_deviation_of_their_initial_state_shifts_in_PBEsol_eV": 0.23, "part of the line that is screening by the other layers, in the continuum model, eV": -0.31}], "the_same_atoms_in_the_clean_stack": [{"atom": "Hf91", "place": "2.7 Å into the monoclinic HfO₂(010) from the electrode's outer plane at interface 1", "bonds_angstrom": {"O81": 2.021, "O87": 2.045, "O99": 2.102, "O101": 2.176, "O82": 2.213, "O86": 2.246, "O110": 2.309}, "bader_charge": 2.66, "Hf 4f shift, eV": {"r²SCAN": -0.54, "LAK": -0.55, "PBEsol": -0.5}, "parts_of_PBEsol's_shift_eV": {"initial_state": -0.21, "final_state": -0.29}, "Hf 4f binding energy from the Fermi level, less that of gaseous HfF₄ from the vacuum, eV": {"r²SCAN": -9.42, "LAK": -9.27, "PBEsol": -9.37}, "its_gain_of_electrons_with_the_hole_in_r²SCAN": 0.08}, {"atom": "O87", "place": "1.9 Å into the monoclinic HfO₂(010) from the electrode's outer plane at interface 1", "bonds_angstrom": {"Pt68": 2.041, "Hf91": 2.045, "Hf95": 2.084}, "bond_angles_degrees": [105, 117, 125], "bader_charge": -1.15, "O 1s shift, eV": {"r²SCAN": -0.72, "LAK": -0.77, "PBEsol": -0.61}, "parts_of_PBEsol's_shift_eV": {"initial_state": 0.15, "final_state": -0.76}, "O 1s binding energy from the Fermi level, eV": {"r²SCAN": 529.5, "LAK": 529.41, "PBEsol": 529.76}, "its_gain_of_electrons_with_the_hole_in_r²SCAN": -0.02}, {"atom": "Hf116", "place": "5.2 Å into the monoclinic HfO₂(010) from the electrode's outer plane at interface 1", "bonds_angstrom": {"O99": 2.0, "O128": 2.083, "O123": 2.112, "O103": 2.154, "O110": 2.183, "O130": 2.195, "O108": 2.274}, "bader_charge": 2.72, "Hf 4f shift, eV": {"r²SCAN": -0.02, "LAK": -0.01, "PBEsol": -0.01}, "parts_of_PBEsol's_shift_eV": {"initial_state": -0.01, "final_state": 0.0}, "Hf 4f binding energy from the Fermi level, less that of gaseous HfF₄ from the vacuum, eV": {"r²SCAN": -8.89, "LAK": -8.73, "PBEsol": -8.88}, "its_gain_of_electrons_with_the_hole_in_r²SCAN": 0.11}], "with_the_defect": [{"place": "4.1 Å into the monoclinic HfO₂(010) from the electrode's outer plane at interface 1", "new_bonds_angstrom": {"O87–Hf116": 2.16}, "broken_bonds_angstrom": {"Pt68–O87": 3.97, "Hf89–O111": 3.05}, "atoms_with_a_hole": [{"atom": "Hf91", "which": "2.2 Å from the defect's centre", "place": "2.6 Å into the monoclinic HfO₂(010) from the electrode's outer plane at interface 1", "bonds_angstrom": {"O81": 2.008, "O87": 2.035, "O86": 2.114, "O101": 2.2, "O82": 2.224, "O110": 2.235, "Pt68": 3.426}, "bader_charge": 2.62, "Hf 4f shift, eV": {"r²SCAN": -0.22, "LAK": -0.25, "PBEsol": -0.2}, "parts_of_PBEsol's_shift_eV": {"initial_state": 0.27, "final_state": -0.47}, "Hf 4f binding energy from the Fermi level, less that of gaseous HfF₄ from the vacuum, eV": {"r²SCAN": -9.1, "LAK": -8.97, "PBEsol": -9.06}, "its_gain_of_electrons_with_the_hole_in_r²SCAN": 0.21, "change_eV": {"r²SCAN": 0.32, "LAK": 0.3, "PBEsol": 0.31}, "parts_of_PBEsol's_change_eV": {"initial_state": 0.49, "final_state": -0.18}}, {"atom": "O87", "which": "0.5 Å from the defect's centre", "place": "3.7 Å into the monoclinic HfO₂(010) from the electrode's outer plane at interface 1", "bonds_angstrom": {"Hf95": 2.034, "Hf91": 2.035, "Hf116": 2.157}, "bond_angles_degrees": [104, 108, 129], "bader_charge": -1.33, "O 1s shift, eV": {"r²SCAN": 0.1, "LAK": 0.1, "PBEsol": 0.07}, "parts_of_PBEsol's_shift_eV": {"initial_state": 0.14, "final_state": -0.07}, "O 1s binding energy from the Fermi level, eV": {"r²SCAN": 530.31, "LAK": 530.28, "PBEsol": 530.44}, "its_gain_of_electrons_with_the_hole_in_r²SCAN": 0.0, "change_eV": {"r²SCAN": 0.81, "LAK": 0.87, "PBEsol": 0.68}, "parts_of_PBEsol's_change_eV": {"initial_state": -0.01, "final_state": 0.69}}, {"atom": "Hf116", "which": "1.9 Å from the defect's centre", "place": "5.1 Å into the monoclinic HfO₂(010) from the electrode's outer plane at interface 1", "bonds_angstrom": {"O123": 2.078, "O128": 2.111, "O87": 2.157, "O103": 2.16, "O110": 2.176, "O108": 2.205, "O130": 2.217}, "bader_charge": 2.73, "Hf 4f shift, eV": {"r²SCAN": 0.36, "LAK": 0.36, "PBEsol": 0.33}, "parts_of_PBEsol's_shift_eV": {"initial_state": 0.44, "final_state": -0.11}, "Hf 4f binding energy from the Fermi level, less that of gaseous HfF₄ from the vacuum, eV": {"r²SCAN": -8.51, "LAK": -8.36, "PBEsol": -8.53}, "its_gain_of_electrons_with_the_hole_in_r²SCAN": 0.23, "change_eV": {"r²SCAN": 0.38, "LAK": 0.37, "PBEsol": 0.35}, "parts_of_PBEsol's_change_eV": {"initial_state": 0.46, "final_state": -0.11}}], "near_atoms_angstrom": {"O87": [-0.09, -0.08, -0.46], "Hf116": [0.31, -1.6, 1.03], "Hf91": [1.65, 0.05, -1.51], "Hf95": [-1.98, -0.36, -1.14], "O123": [1.14, -0.05, 2.13], "O111": [-2.36, 1.04, 0.39], "O110": [2.28, -1.27, 0.17], "O108": [-1.52, -2.17, -0.06], "O101": [2.41, 1.44, 0.02], "O106": [0.04, 2.83, 0.2], "O82": [0.93, -1.99, -2.03], "O128": [-1.21, -1.75, 2.49], "Hf118": [-1.51, 2.54, 1.52], "O135": [-1.22, 1.18, 3.0], "O103": [0.85, -3.41, -0.02], "Hf117": [3.2, 0.15, 1.49], "O83": [-2.65, 1.28, -2.12]}, "PBEsol's initial-state changes of the near atoms' lines, with no hole, eV": {"O87 1s": -0.01, "Hf116 4f": 0.46, "Hf91 4f": 0.49, "Hf95 4f": 0.16, "O123 1s": 0.19, "O111 1s": -0.13, "O110 1s": 0.19, "O108 1s": 0.14, "O101 1s": 0.07, "O106 1s": 0.09, "O82 1s": 0.08, "O128 1s": 0.02, "Hf118 4f": 0.07, "O135 1s": 0.02, "O103 1s": 0.1, "Hf117 4f": 0.09, "O83 1s": 0.23}}], "agreement_of_the_functionals_on_the_changes": {"margin": 0.1, "all methods": {"on_each_atom's_sign": {"agree": 3, "disagree": 0}, "on_each_pair's_order": {"agree": 2, "disagree": 0, "too_close_to_tell": 1}}, "LAK against r²SCAN": {"on_each_atom's_sign": {"agree": 3, "disagree": 0}, "on_each_pair's_order": {"agree": 2, "disagree": 0, "too_close_to_tell": 1}, "mean_difference": 0.01, "mean_absolute_difference_as_percent_of_the_mean_size": 6.0, "mean_absolute_difference_in_changes_between_atoms_as_percent_of_their_mean_size": 16.3}, "PBEsol against r²SCAN": {"on_each_atom's_sign": {"agree": 3, "disagree": 0}, "on_each_pair's_order": {"agree": 2, "disagree": 0, "too_close_to_tell": 1}, "mean_difference": -0.0567, "mean_absolute_difference_as_percent_of_the_mean_size": 11.3, "mean_absolute_difference_in_changes_between_atoms_as_percent_of_their_mean_size": 24.5}}, "median minutes for one hole on 32 CPUs, with each functional starting from the last one's orbitals": {"PBEsol": 30.8, "r²SCAN": 21.6, "LAK": 25.3}, "run_times": ["single points of the ground state in VASP, in PBEsol, then r²SCAN, then LAK, 2 runs (247 to 248 atoms): 4,120 to 4,747 s each on 32 vCPUs (AMD EPYC).", "single points with a core hole in VASP, in PBEsol, then r²SCAN, then LAK, 11 runs (247 to 248 atoms): 2,928 to 6,773 s each on 32 vCPUs (AMD EPYC, Intel Xeon)."]}